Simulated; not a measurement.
{"formula": "Mg3BiSb", "space_group": "P-1", "property": "infrared spectrum", "method": {"name": "r²SCAN+rVV10, from the harmonic vibrations at Γ and the Born charges, with the response to a field in r²SCAN", "program": "dft", "known_error": "In our tests of r²SCAN on 200 measured infrared and Raman lines of 41 crystals, half of the frequencies were within 1.6% and nine in ten within 7%, soft ones worst, but no intensity was compared with a measurement."}, "notes": ["By symmetry, the optical modes are 15Ag, seen in Raman spectra alone; and 12Au, seen in infrared spectra alone.", "Only a few kinds of bond are examined in naming a mode's motion, so it may also stretch others.", "The lines are at their harmonic, transverse frequencies. Stability away from Γ wasn't calculated. Intensities are areas, averaged over directions and for a mole of the formula as it's written. A relative one has the largest as 100, and is null where symmetry forbids the line. Only the main shares of the kinetic energy are given.", "The remaining notes are on the crystal's structure and ground state.", "The ground state's two gaps alone don't show whether spin–orbit coupling has inverted the bands.", "Without spin–orbit coupling, the gap in r²SCAN+rVV10 of a compound of Pb, Bi or Po can be far wider than the real one, as it is in PbTe and Bi₂Te₃.", "With spin–orbit coupling a gap in r²SCAN+rVV10 is usually too narrow, unless the bands are inverted, so it needn't be nearer the real one than the gap without."], "caution": "Some of these results are doubtful; see the notes after them.", "structure": {"cell": {"a": 4.665, "b": 8.217, "c": 8.301, "alpha": 98.52, "beta": 90, "gamma": 106.22}, "sites": [["Mg", "2i", 0.0633, 0.1175, 0.2058], ["Mg", "2i", 0.1855, 0.3672, 0.5774], ["Mg", "2i", 0.3106, 0.6279, 0.9344], ["Bi", "2i", 0.1276, 0.2456, 0.8872], ["Sb", "2i", 0.3662, 0.7381, 0.6186]], "relaxed_in": "r²SCAN+rVV10", "starting_structure": "a calculated one from the Alexandria database"}, "values": {"infrared_active_lines": 12, "strongest_line_cm-1": 200, "its_intensity_km_per_mol": 465, "total_intensity_km_per_mol": 1668, "highest_polar_longitudinal_frequency_cm-1": 289, "lines": [{"frequency_cm-1": 28, "symmetry": "Ag", "relative_intensity": null, "raman_active": true, "kinetic_energy": "Bi 81%"}, {"frequency_cm-1": 38, "symmetry": "Au", "relative_intensity": 0, "raman_active": false, "kinetic_energy": "Bi 40%, Sb 40%, Mg 20%"}, {"frequency_cm-1": 46, "symmetry": "Ag", "relative_intensity": null, "raman_active": true, "kinetic_energy": "Bi 62%, Sb 24%"}, {"frequency_cm-1": 66, "symmetry": "Ag", "relative_intensity": null, "raman_active": true, "kinetic_energy": "Sb 61%, Mg 26%"}, {"frequency_cm-1": 71, "symmetry": "Ag", "relative_intensity": null, "raman_active": true, "kinetic_energy": "Sb 55%, Bi 35%"}, {"frequency_cm-1": 72, "symmetry": "Au", "relative_intensity": 0, "raman_active": false, "kinetic_energy": "Sb 53%, Bi 33%"}, {"frequency_cm-1": 85, "symmetry": "Ag", "relative_intensity": null, "raman_active": true, "kinetic_energy": "Bi 61%, Sb 30%"}, {"frequency_cm-1": 98, "symmetry": "Au", "relative_intensity": 0, "raman_active": false, "kinetic_energy": "Sb 57%, Bi 36%"}, {"frequency_cm-1": 115, "symmetry": "Ag", "relative_intensity": null, "raman_active": true, "kinetic_energy": "Sb 74%, Bi 23%"}, {"frequency_cm-1": 166, "symmetry": "Ag", "relative_intensity": null, "raman_active": true, "kinetic_energy": "Mg 94%", "motion": "stretches Mg–Bi"}, {"frequency_cm-1": 168, "symmetry": "Au", "relative_intensity": 2, "raman_active": false, "kinetic_energy": "Mg 98%", "motion": "stretches Mg–Sb"}, {"frequency_cm-1": 170, "symmetry": "Au", "relative_intensity": 44, "raman_active": false, "kinetic_energy": "Mg 84%", "motion": "stretches Mg–Bi"}, {"frequency_cm-1": 182, "symmetry": "Ag", "relative_intensity": null, "raman_active": true, "kinetic_energy": "Mg 98%", "motion": "stretches Mg–Sb"}, {"frequency_cm-1": 190, "symmetry": "Au", "relative_intensity": 19, "raman_active": false, "kinetic_energy": "Mg 92%", "motion": "stretches Mg–Bi and Mg–Sb"}, {"frequency_cm-1": 196, "symmetry": "Ag", "relative_intensity": null, "raman_active": true, "kinetic_energy": "Mg 91%", "motion": "stretches Mg–Bi and Mg–Sb"}, {"frequency_cm-1": 200, "symmetry": "Au", "relative_intensity": 100, "raman_active": false, "kinetic_energy": "Mg 70%, Sb 30%", "motion": "stretches Mg–Sb"}, {"frequency_cm-1": 201, "symmetry": "Ag", "relative_intensity": null, "raman_active": true, "kinetic_energy": "Mg 71%, Sb 29%", "motion": "stretches Mg–Sb"}, {"frequency_cm-1": 204, "symmetry": "Ag", "relative_intensity": null, "raman_active": true, "kinetic_energy": "Mg 97%", "motion": "stretches Mg–Bi"}, {"frequency_cm-1": 209, "symmetry": "Au", "relative_intensity": 95, "raman_active": false, "kinetic_energy": "Mg 82%", "motion": "stretches Mg–Sb and Mg–Bi"}, {"frequency_cm-1": 217, "symmetry": "Au", "relative_intensity": 65, "raman_active": false, "kinetic_energy": "Mg 89%", "motion": "stretches Mg–Sb and Mg–Bi"}, {"frequency_cm-1": 226, "symmetry": "Ag", "relative_intensity": null, "raman_active": true, "kinetic_energy": "Mg 90%", "motion": "stretches Mg–Bi and Mg–Sb"}, {"frequency_cm-1": 238, "symmetry": "Ag", "relative_intensity": null, "raman_active": true, "kinetic_energy": "Mg 93%", "motion": "stretches Mg–Sb"}, {"frequency_cm-1": 240, "symmetry": "Au", "relative_intensity": 16, "raman_active": false, "kinetic_energy": "Mg 93%", "motion": "stretches Mg–Bi"}, {"frequency_cm-1": 259, "symmetry": "Au", "relative_intensity": 5, "raman_active": false, "kinetic_energy": "Mg 99%", "motion": "stretches Mg–Bi"}, {"frequency_cm-1": 263, "symmetry": "Ag", "relative_intensity": null, "raman_active": true, "kinetic_energy": "Mg 95%", "motion": "stretches Mg–Bi"}, {"frequency_cm-1": 277, "symmetry": "Ag", "relative_intensity": null, "raman_active": true, "kinetic_energy": "Mg 97%", "motion": "stretches Mg–Bi and Mg–Sb"}, {"frequency_cm-1": 284, "symmetry": "Au", "relative_intensity": 11, "raman_active": false, "kinetic_energy": "Mg 97%", "motion": "stretches Mg–Sb and Mg–Bi"}]}, "ground_state": {"method": "r²SCAN+rVV10", "program": "dft", "energy_above_hull_meV_per_atom": 20, "magnetic_order": "none"}, "notes_on_the_results": {"notes": ["The second strongest line, at 209 cm⁻¹, is 95% as strong as the strongest, so a small error could make them change places.", "The Born charges, as means over directions and each element's atoms, are 1.84 for Mg, −2.54 for Bi and −2.99 for Sb. A line's dipole needn't follow from the mean Born charges, since their principal values run from 1.14 to 2.80 for Mg, from −3.42 to −1.69 for Bi and from −3.86 to −1.93 for Sb.", "Spin–orbit coupling may invert the bands, and these values, which leave it out, could then be far off.", "The remaining notes are on the crystal's structure and ground state.", "Another structure of this formula, one from the Materials Project in space group P3m1, lies 14 meV per atom below the crystal."]}, "run_times": {"this_property": ["r²SCAN+rVV10 finite-difference Γ-point phonons with their ground state (10 atoms, 84 k-points): 3.0 min on 16 vCPUs (Intel Xeon).", "r²SCAN DFPT permittivity and Born charges with their ground state (10 atoms, 84 k-points, 500-point k-mesh for the density and further k-points of its own for the field's response): 4.0 min on 16 vCPUs (Intel Xeon).", "Together these used 1.9 vCPU-hours."]}}